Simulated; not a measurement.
{"formula": "PbUO4", "space_group": "Pbcm", "property": "lattice thermal conductivity", "of": {"temperature_K": 600}, "method": {"name": "the phonons' Boltzmann equation with three-phonon, four-phonon and isotope scattering, and wave-like tunnelling between branches, on forces from r²SCAN", "program": "The DFT code, phono3py 4.13 and FourPhonon 1.3, with our own scripts for the force constants", "known_error": "In our tests near 300 K, some in PBEsol, crystals that were too anharmonic for this method or had imaginary modes came out at 0.3 to 4 times the measured value."}, "notes": ["The crystal is taken as perfectly ordered, and any mixing of its elements on one kind of site, as in a solid solution, would usually lower the conductivity, and greatly if their masses differ widely.", "Wavevectors q are in the reciprocal axes of the conventional cell.", "The vibrations are calculated without spin–orbit coupling, which can shift them with such heavy atoms.", "The remaining notes are on the crystal's structure and ground state.", "Where empty 5f levels set the gap, that in r²SCAN can be far narrower than a hybrid functional's, and we haven't tested it against measurement.", "With spin–orbit coupling a gap in r²SCAN is usually too narrow, so it needn't be nearer the real one than the gap without."], "caution": "Some of these results are doubtful; see the notes after them.", "values": {"conductivity_W_per_m_K": null}, "structure": {"cell": {"a": 5.586, "b": 7.98, "c": 8.248}, "sites": [["Pb", "4d", 0.4947, 0.2049, 0.25], ["U", "4a", 0, 0, 0], ["O", "4c", 0.8425, 0.25, 0], ["O", "4d", 0.1357, 0.0395, 0.25], ["O", "8e", 0.2963, 0.0863, 0.5782]], "relaxed_in": "r²SCAN", "starting_structure": "a calculated one from the Materials Project"}, "ground_state": {"method": "r²SCAN", "program": "dft", "energy_above_hull_meV_per_atom": 0, "magnetic_order": "none"}, "notes_on_the_results": {"notes": ["The conductivity isn't settled, since at 600 K the calculated widths of its phonons are on average 10.1% of their frequencies, and we trust this perturbation theory only up to 8%. The fitted force constants give no imaginary phonon.", "The solution itself came to 1.09 W/(m K), as a mean over directions. That and the figures below may be far off, and count as no values. In our tests, crystals that were too anharmonic mostly came out at 0.4 to 0.9 times their measured conductivities, but CuI at 4 times. The force constants were fitted to the forces in 58 randomly displaced supercells, with Born charges found by perturbation theory with r²SCAN.", "By direction, the solution came to 0.74 W/(m K) along a, 1.25 along b and 1.28 along c.", "The heat capacity is 2.57 MJ/(m³ K). In displacements as large as classical thermal motion's, the cubic forces are 23% of the harmonic ones. The strongest bonds set that figure, which says little of a loosely held atom. Over all the modes, most of which carry little heat, the phonons' widths are on average 10.1% of their frequencies. Four-phonon collisions make 23% of the scattering of those that carry the heat.", "Half of the heat is carried by phonons below 107 cm⁻¹, and nine tenths below 460, in a spectrum that reaches 788 and whose widest gap runs from 550 to 616. Half is carried by free paths of over 0.72 nm, in modes that hold 8.4% of the heat capacity. Half is carried by phonons that are faster than 1.7 km/s, and half by those that live longer than 0.42 ps. These medians follow whichever modes still carry the heat, so more scattering can raise them.", "By frequency, in steps of 100 cm⁻¹ from zero, the shares of the heat are 47, 20, 11, 7, 7, 1 and 3%, with 3% above 700. By branch, counted from the lowest at each wavevector, the first 6 carry 11, 13, 4, 5, 0 and 0%, and the other 66 together 65%.", "These are the 8 modes with the largest shares of the heat on this mesh of 225 wavevectors, each with its number of equivalent wavevectors, its frequency, speed and lifetime, and their joint share: branch 4 at q = (0, 1/5, 0), ×2, 36 cm⁻¹, 3.5 km/s, 6.0 ps, 2.9%; branch 2 at q = (0, 0, 1/5), ×2, 15 cm⁻¹, 1.8 km/s, 17 ps, 2.1%; branch 3 at q = (0, 0, 1/5), ×2, 33 cm⁻¹, 3.0 km/s, 5.3 ps, 1.8%; branch 2 at q = (0, 1/5, 0), ×2, 16 cm⁻¹, 2.0 km/s, 12 ps, 1.7%; branch 1 at q = (0, 1/5, 0), ×2, 15 cm⁻¹, 1.7 km/s, 15 ps, 1.6%; branch 2 at q = (1/9, 1/5, 0), ×4, 20 cm⁻¹, 1.8 km/s, 7.9 ps, 1.5%; branch 1 at q = (1/9, 0, 1/5), ×4, 18 cm⁻¹, 1.6 km/s, 9.2 ps, 1.4%; branch 3 at q = (1/9, 0, 0), ×2, 21 cm⁻¹, 2.9 km/s, 5.3 ps, 1.2%. The modes nearest Γ also stand for the longer waves that the mesh misses, so their shares, and those of the lowest frequencies, depend on the mesh. The four-phonon rates are sampled at random, so the lifetime and share of a mode that is scattered mostly that way can be far off.", "It would be 16% higher without four-phonon scattering, the same with one isotope of each element, and the same by relaxation times, which treat every collision as resisting the flow. Tunnelling between modes gives 51% of it, or 0.55 W/(m K), which is left out of the shares of the heat above. Our own correction for the longest sound waves, which phono3py's mesh samples poorly, gives 5% of the conductivity. In grains of 100 nm, whose walls scatter every phonon, it is 1.06 W/(m K), or 97% as much. That includes 0.55 W/(m K) of tunnelling, which was calculated again with the walls' scattering added to the modes' widths. Of the heat in those grains, tunnelling aside, half is carried below 111 cm⁻¹ and nine tenths below 463, and the lowest three branches carry 26%. With tunnelling, the conductivity within such a grain is 0.73 W/(m K) along a, 1.21 along b and 1.25 along c. Tunnelling isn't calculated again for the mean values without four-phonon scattering and with one isotope of each element, but is held at 0.55 W/(m K).", "By the fitted force constants, the lowest optical mode at Γ is 36 cm⁻¹, moving the atoms mostly along c, with 99% of its kinetic energy on Pb; and the lowest mode of the waves that double the cell, at q = (0, 1/2, 0), is 31 cm⁻¹, moving the atoms mostly along c, with 83% of its kinetic energy on Pb and 14% on U. Under 40 cm⁻¹ the fit can be off by tens of cm⁻¹, and can hide a weak instability. A mode can be low because its atoms are heavy, so these shares needn't show which atom is held most loosely.", "At 600 K its phonons are strongly damped. Heat then also shifts their frequencies, which is left out, and can change the value by a third or more.", "A separate calculation of its harmonic spectrum, by frozen waves, found no imaginary mode at its own wavevectors."]}, "run_times": {"this_property": ["Drawing of randomly displaced supercells: 2 s on 4 vCPUs (AMD EPYC).", "r²SCAN single point, 62 runs: from 16 s (72 atoms, 6 k-points) to 1.9 min (120 atoms, 12 k-points) on 16 vCPUs (AMD EPYC), summing to 34 min.", "r²SCAN DFPT permittivity and Born charges with their ground state (24 atoms, 48 k-points, 192-point k-mesh for the field's response in a reduced basis): 4.2 min on 16 vCPUs (AMD EPYC).", "phono3py and FourPhonon, phonon Boltzmann transport with three-phonon scattering and randomly sampled four-phonon processes, after a fit of force constants to given forces (24 atoms, 225 three-phonon q-points): 6.5 min on 16 vCPUs (AMD EPYC).", "Together these used 12 vCPU-hours."]}}